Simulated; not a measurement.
{"formula": "La3Rh8Sn", "space_group": "R3m", "property": "electric field gradients and quadrupole couplings", "method": {"name": "r²SCAN", "program": "dft", "known_error": "In our tests on 74 crystals, 83 quadrupole couplings of various elements lay typically 10% from the measured ones, and within 25% four times in five, though small ones can be far off."}, "notes": ["The gradients are for atoms at rest. Vzz is the tensor's principal value of largest size. A coupling is the size of eQVzz/h, for the isotope's tabulated quadrupole moment Q (Stone, IAEA, INDC(NDS)-0833, 2021). A site's number counts its element's sites in the structure's order.", "Spin–orbit coupling is left out, which can move the gradients at and beside Sn. In our tests it moved some heavy elements' by next to nothing, and Bi's in Bi₂Se₃ by over half."], "caution": "Some of these results are doubtful; see the notes after them.", "values": {"sites": {"La1": {"Vzz_1e21_V_per_m2": 9.47, "asymmetry": 0.0, "Vzz_axis": "along c (towards a neighbouring La)", "isotope": "139La", "quadrupole_coupling_size_MHz": 47.2, "highest_NQR_line_MHz": 10.1}, "La2": {"Vzz_1e21_V_per_m2": 0.31, "asymmetry": 0.0, "Vzz_axis": "along c (towards a neighbouring La)", "isotope": "139La", "quadrupole_coupling_size_MHz": 1.53, "highest_NQR_line_MHz": 0.328}, "La3": {"Vzz_1e21_V_per_m2": -7.48, "asymmetry": 0.0, "Vzz_axis": "along c (towards a neighbouring Sn)", "isotope": "139La", "quadrupole_coupling_size_MHz": 37.2, "highest_NQR_line_MHz": 7.98}, "Rh1": {"Vzz_1e21_V_per_m2": -2.44, "asymmetry": 0.0}, "Rh2": {"Vzz_1e21_V_per_m2": -8.26, "asymmetry": 0.0}, "Rh3": {"Vzz_1e21_V_per_m2": -5.57, "asymmetry": 0.58}, "Rh4": {"Vzz_1e21_V_per_m2": -6.16, "asymmetry": 0.57}, "Sn": {"Vzz_1e21_V_per_m2": -2.02, "asymmetry": 0.0}}}, "structure": {"cell": {"a": 5.377, "c": 26.345}, "sites": [["La", "3a", 0, 0, 0], ["La", "3a", 0, 0, 0.1268], ["La", "3a", 0, 0, 0.5064], ["Rh", "3a", 0, 0, 0.3137], ["Rh", "3a", 0, 0, 0.8143], ["Rh", "9b", 0.1663, 0.8337, 0.8995], ["Rh", "9b", 0.1682, 0.8318, 0.3961], ["Sn", "3a", 0, 0, 0.6303]], "relaxed_in": "r²SCAN", "starting_structure": "a calculated one from the Alexandria database"}, "ground_state": {"method": "r²SCAN", "program": "dft", "energy_above_hull_meV_per_atom": 71, "magnetic_order": "none"}, "notes_on_the_results": {"notes": ["At Rh1, Rh2, Rh3, Rh4 and Sn, a coarser mesh of k-points may change the gradient by up to a quarter, or by 0.04 × 10²¹ V/m² where it is small."]}, "run_times": {"this_property": ["r²SCAN single point with electric field gradients (12 atoms, 864 k-points): 23 s on 16 vCPUs (AMD EPYC).", "r²SCAN single point with electric field gradients (12 atoms, 500 k-points): 53 s on 4 vCPUs (AMD EPYC).", "Together these used 9.7 vCPU-minutes."]}}